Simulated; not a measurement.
{"formula": "InGa7N8", "space_group": "Cm", "property": "point defect", "of": {"defect": "In on Ga's site", "site": ["Ga", "2a", 0.0865, 0, 0.6668]}, "method": {"name": "r²SCAN supercell at one k-point, searched from several starting structures in PBEsol, corrected for its size, and set against HSE06's band edges", "program": "VASP 6.6.1, with our DFT code for the band edges and the permittivity, and pydefect 0.10.1 for the correction", "known_error": "This sort of defect wasn't checked systematically, but donors' levels deeper than 0.1 eV were 0.4 eV from measured ones on average, and anion vacancies' 0.6 eV; formation energies were 0.5 eV off for Schottky and Frenkel pairs, nearly all in halides, and a like calculation of neutral oxygen vacancies was 0.8 eV off."}, "notes": ["An electron that might trap itself beside it wasn't sought. Only the nearest neighbours are listed, so longer bonds may be left out. HSE06 often makes so wide a gap too narrow, by a few tenths of an eV or, in the widest, by over 2 eV, so levels may lie further from one edge or both than is given, and one just inside the true gap may be missed. The edges' error also passes into the formation energies of charged states, and of those with a shallow or localised carrier.", "The remaining notes are on the crystal's structure and ground state.", "The gap in r²SCAN is typically 20 to 30% too narrow, by our tests."], "caution": "Some of these results are doubtful; see the notes after them.", "structure": {"cell": {"a": 10.509, "b": 6.455, "c": 7.669, "beta": 133.15}, "sites": [["In", "2a", 0, 0, 0], ["Ga", "2a", 0.0865, 0, 0.6668], ["Ga", "2a", 0.501, 0, 0.0054], ["Ga", "2a", 0.578, 0, 0.6665], ["Ga", "4b", 0.2498, 0.2524, 0.5026], ["Ga", "4b", 0.3363, 0.2496, 0.1729], ["N", "2a", 0.2018, 0, 0.0009], ["N", "2a", 0.2747, 0, 0.6686], ["N", "2a", 0.69, 0, 0.0039], ["N", "2a", 0.7544, 0, 0.6489], ["N", "4b", 0.0246, 0.2636, 0.1807], ["N", "4b", 0.4376, 0.2522, 0.5038]], "relaxed_in": "r²SCAN", "starting_structure": "an ordered model of a disordered alloy, made by putting other elements into a structure from the Materials Project or the Crystallography Open Database and relaxing it with the learned potential PET-OMat"}, "values": {"host_band_gap_eV": 2.69, "stable_charges": [0], "transition_levels": [], "formation_energy_with_fermi_level_at_valence_band_top_eV": {"0": 0.22}, "formation_energy_with_fermi_level_in_mid_gap_eV": 0.22, "growth_for_these_energies": {"chemical_potentials_from_elements_at_0_K_eV": {"In": 0.0, "Ga": -1.11}, "in_equilibrium_with": ["the phases into which the crystal would decompose, in its place", "elemental In", "solid GaN from the Materials Project"]}}, "ground_state": {"method": "r²SCAN", "program": "our DFT code", "energy_above_hull_meV_per_atom": 30, "magnetic_order": "none"}, "notes_on_the_results": {"notes": ["Charges from +2 to −2 were calculated, in a supercell of 64 atoms whose images lie 10.0 Å apart. There, at one mean-value k-point, away from Γ, VASP relaxed 15 defect structures with PBEsol, and then, with r²SCAN, the best at each charge that the defect held. A relaxation stops, often at its first step in the second functional, once it is predicted to gain under 4 meV more in the first or 8 meV in the second, and that gain is counted. One that runs out of steps may have up to 50 meV left. The size correction (after Kumagai and Oba) uses a static permittivity of 10.0 to 11.0 by axis. Of three sites it is on the one that is lowest at a charge of 0, by 0.06 and 0.23 eV in PBEsol. Its other charges were started only there, and on another site its levels may differ. Of the five sites that Ga has, only three were calculated.", "Aligned by the mean electrostatic potential, HSE06's valence-band top lies 0.55 eV below r²SCAN's, and its conduction-band bottom 0.28 eV above r²SCAN's, whose gap is 1.87 eV with the supercell's settings. Unless it is said below, a deep level stays put while those edges move, so its depth changes by that edge's shift.", "The defect is neutral at every Fermi level, with no level in the gap.", "At a charge of 0, it has 4 N at 2.12 Å, where Ga had 4 N at 1.95 to 1.97 Å.", "By these energies the crystal can't form from N₂ at 1000 K and 1 bar (−1.03 eV for N), so, of the growths that its competing phases allow, the one that needs the least of that gas is taken, whether or not it is the best. These energies put the crystal 30 meV per atom above its competing phases of other formulas, which is within the functional's error, so it is taken as level with them, which narrows the chemical potentials' range or fixes them."]}, "run_times": {"this_property": ["Our DFT code, r²SCAN single point (16 atoms, 45 k-points): 10 s on 4 vCPUs (AMD EPYC).", "Our DFT code, HSE06 single point (16 atoms, 45 k-points): 62 s on 16 vCPUs (AMD EPYC).", "Our DFT code, r²SCAN single point with band energies (16 atoms, 100 k-points, bands at 4 k-points): 15 s on 4 vCPUs (AMD EPYC).", "Our DFT code, r²SCAN DFPT Γ-point phonons, permittivity and Born charges with their ground state (16 atoms, 96 k-points, 336-point k-mesh for the density and further k-points of its own for the field's response): 2.1 min on 16 vCPUs (AMD EPYC).", "pydefect, finite-size charge corrections, 14 runs: 2 to 3 s each on 4 vCPUs, summing to 30 s.", "Its runs, timed or not, include those on the perfect crystal, and any on an element, but not those behind its hull of competing phases."]}}